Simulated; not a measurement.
{"formula": "PtS", "space_group": "P4_2/mmc", "property": "self-trapping of a carrier as a small polaron", "of": {"carrier": "hole"}, "method": {"name": "r²SCAN supercell at one k-point, searched from several distortions in PBEsol, with the carrier's self-interaction avoided by taking its energy from an orbital of the distorted, neutral cell and its forces from a run with a twentieth of it", "program": "VASP 6.6.1, with our DFT code for the permittivities", "known_error": "In 34 cases in oxides and halides, of which only three were free holes, it agreed with measurement on whether a carrier traps itself."}, "notes": ["The values leave out spin–orbit coupling."], "caution": "Some of these results are doubtful; see the notes after them.", "values": {"trapping_energy_eV": 0.0}, "structure": {"cell": {"a": 3.495, "c": 6.112}, "sites": [["Pt", "2c", 0, 0.5, 0], ["S", "2e", 0, 0, 0.25]], "relaxed_in": "r²SCAN", "starting_structure": "a measured one from the Crystallography Open Database"}, "ground_state": {"method": "r²SCAN", "program": "our DFT code", "energy_above_hull_meV_per_atom": 0, "magnetic_order": "none"}, "notes_on_the_results": {"notes": ["The supercell has 48 atoms, and its images lie 9.9 Å apart. In that cell, at one k-point, VASP relaxed five starting distortions with PBEsol, in which none bound the hole, and then the likeliest of them with r²SCAN. In r²SCAN, at that k-point, the undistorted cell's highest filled orbital is 95% on Pt, counting only what lies within spheres about the atoms.", "No self-trapped hole was found. From the likeliest starting structure it spread through the cell in both functionals, even when the forces that it exerts on the atoms were artificially increased. So the trapping energy is given as 0. A large polaron, wider than the cell, isn't ruled out.", "A starting distortion around a single atom was calculated for Pt and S. Much of the valence-band top lies on Pt.", "The remaining notes are on the crystal's structure and ground state.", "Learned potentials relaxed some other structures of this formula and put them higher, and DFT didn't calculate them, so one may still be lower.", "At its size, the gap in r²SCAN is typically 20 to 40% too narrow, by our tests, and can be under half the real one."]}, "run_times": {"this_property": ["Our DFT code, r²SCAN single point (4 atoms, 128 k-points): 1 s on 4 vCPUs (AMD EPYC).", "Our DFT code, r²SCAN DFPT Γ-point phonons, permittivity and Born charges with their ground state (4 atoms, 486 k-points, 800-point k-mesh for the field's response in a reduced basis): 63 s on 16 vCPUs (AMD EPYC)."]}}